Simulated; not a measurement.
{"formula": "Mo", "space_group": "Im-3m", "property": "sound speeds, the Debye temperature, and rough estimates of the thermal conductivity", "method": {"name": "Christoffel's equation for sound, starting from the crystal as relaxed in optB88-vdW", "program": "VASP 6.6.1", "run_in": "optB88-vdW", "by_quantity": ["Debye temperature, longitudinal speed of sound, transverse speed of sound: optB88-vdW, from the elastic constants"], "in_general": "The elastic constants, from strained cells in the ground state's own method, give the speeds and the Debye temperature. Cahill's model gives the conductivity of a glass, and Slack's formula a rough one for the crystal, with no scattering calculated and the anharmonicity guessed from Poisson's ratio. In our test on 51 measured crystals, with r²SCAN's elastic constants, Slack's was typically off by a factor of 2.6, either way. The ground state's own program gives the stresses. Our own scripts fit the elastic constants to them, and apply the published formulas."}, "structure": {"cell": {"a": 3.161}, "sites": [["Mo", "2a", 0, 0, 0]], "relaxed_in": "optB88-vdW", "starting_structure": "a measured one from the Crystallography Open Database"}, "values": {"longitudinal_sound_speed_of_a_polycrystal_in_km/s": 6.42, "shear_sound_speed_of_a_polycrystal_in_km/s": 3.38, "Debye_mean_of_the_sound_speeds_in_km/s": 3.77, "highest_sound_speed_in_any_direction_in_km/s": 6.76, "lowest_sound_speed_in_any_direction_in_km/s": 3.1, "acoustic_impedance_of_a_polycrystal_in_MRayl": 64.8, "Debye_temperature_from_the_elastic_constants_in_K": 447, "least_lattice_thermal_conductivity_at_300_K_by_Cahill's_model_in_W/(m_K)": 1.0, "lattice_thermal_conductivity_at_300_K_by_Slack's_formula_in_W/(m_K)": null}, "notes_on_the_results": {"notes": ["Sound, from the elastic constants by VASP's optB88-vdW: in a polycrystal 6.42 km/s lengthwise and 3.38 in shear, from a bulk modulus of 263 GPa, a shear modulus of 115 GPa and a density of 10.09 g/cm³. Its acoustic impedance is 64.8 MRayl.", "The three waves' speeds in km/s are 6.76, 3.10 and 3.10 along a. Over all directions they range from 3.10 to 6.76.", "Debye temperature: 447 K, from a mean speed of 3.77 km/s, which is over the single crystal's directions and weights the slowest waves most.", "Cahill's model gives 1.00 W/(m K) at 300 K for the conductivity that its lattice would have as a glass, which is roughly the least that it could have.", "In optB88-vdW it is a metal, whose electrons carry and scatter heat, so Slack's estimate is left out."]}, "run_times": {"this_calculation": ["The learned potential PET-OMat, finite-difference Hessian to precondition DFT's relaxation, 2 runs (1 atom): 1 s each on 4 vCPUs (Intel Xeon).", "VASP, optB88-vdW relaxation in a fixed cell for the elastic constants, 2 runs (1 atom, 30×30×30 k-mesh, 1 step): 75 to 79 s each on 16 vCPUs.", "Together these used 41 vCPU-minutes."]}}